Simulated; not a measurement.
{"step": "Al(CH3)ClF* → Al(CH3)Cl* + F*", "face": "Al₃Ti(110)", "about": "Part of a network of reactions for the thermal atomic layer deposition of Al3Ti on itself. The slab was cut from the crystal at rev-vdW-DF2's lattice (a = 3.833, c = 8.610 Å), and is 8.1 Å thick, with its lowest 57% of atoms held and Al outermost. In rev-vdW-DF2 it had the lowest surface energy of 23 endings of 9 low-index faces that aren't polar, each in its smallest cell, at chemical potentials midway between those of the film's equilibria with its two neighbouring solids. In rev-vdW-DF2's tests of this slab with Cl, CO and an adatom, a finer k-mesh than the energies' moved an energy of adsorption by up to 0.03 eV (1.9%), a wider cell (where the site was the same) by 0.007 eV (0.5%), and more held layers by 0.07 eV (4.5%), where the percentages are of those energies' mean size.", "method": "Plane-wave PAW DFT in our DFT code. rev-vdW-DF2 made the structures and vibrations, from starts that learned potentials proposed, and r²SCAN+rVV10, optB88-vdW and RPBE are single points on those structures. optB88-vdW is close kin to rev-vdW-DF2, so their agreement shows little, and RPBE has no dispersion, so it binds large fragments too weakly. A star marks what is adsorbed. Each fragment is alone in its cell on a clean face, where a film that grows is crowded and rough. Energies are electronic, with no zero-point energy unless they say so. The slab is Al66Ti18, with its lowest 48 atoms held, in a cell of 1.40 nm² by 25 Å, with a dipole correction. Its k-mesh is 2×2 shifted for structures and 3×3 shifted for energies, which are extrapolated from a Gaussian smearing of 0.2 eV. Each energy had a search for lower electronic states. rev-vdW-DF2's also tested for a magnet, and the other methods have spin only where it found one. Wavenumbers are with the slab held still, so by the reduced mass the stretch of a bond to one of its atoms is too low, by up to about half where that atom is much the lighter. Reactants and products are each at their lowest found, and apart, from runs that aren't among those timed here. Free molecules and solids were relaxed in rev-vdW-DF2 too, in cells and meshes of their own, and each method has one cutoff for them and the slab. Atoms count as bonded within 1.22 times the sum of their covalent radii plus 0.1 Å, and hollows of different stacking aren't told apart.", "search": "The learned potential PET-MAD began 18 scans and 40 guesses with the bonds half made, and refined the lowest, which it also tried at 24 other places. Another learned potential climbed from 32 copies of the lowest tops. DFT tried 4 of the lowest paths, and a lower one may exist. Moves between sites and conformers are taken to be faster than the step. One calculator jumped between all these structures, which is the likely cause of any warning on its trajectory's energy.", "known_errors": ["Against 15 barriers of small molecules on Ru, Rh, Ir and NiAl, derived from measurements (three are those of functionals that match molecular beams, one of them RPBE), the mean absolute error was 0.41 eV (46% of the mean size) in rev-vdW-DF2, 0.50 (55%) in r²SCAN+rVV10, 0.35 (39%) in optB88-vdW and 0.16 (18%) in RPBE. On average rev-vdW-DF2 put the 7 from the gas 0.56 eV (77%) too low, the 5 splittings on the surface 0.29 eV (31%) too low and the 3 recombinations 0.28 eV (22%) too high. In rev-vdW-DF2, 29 differences between them of over 0.2 eV (0.87 on average) were 58% off, and 86% had the right sign. So rev-vdW-DF2 missed our pass mark (0.2 eV and 25%, with differences under 50% off and 85% right in sign). RPBE met it. Trends between faces are barely tested. No measured case had a halogen, a precursor or a large ligand, or was on Mo or a silicide.", "In all 26 whole reactions that were checked against tabulated enthalpies (of metal halides, carbonyls and RuO₄), all four methods put the way from the gaseous precursor to the film too far uphill, by a mean 1.6 to 1.9 eV a molecule (47% to 57% of the mean size). Their spread doesn't show this error, and how it's shared among the steps is unknown.", "A random 162 steps were searched again on PET-MAD alone, about three times as hard and from another seed. In rev-vdW-DF2 its top was over 0.1 eV lower (about 14% of a typical barrier) in 24, and that much higher in 11. Only 10 of the lower ones were converged saddles that lead to the products, and those were at most 0.5 eV lower.", "As a test of the program alone, VASP made r²SCAN+rVV10 single points on the same structures for 1099 steps of smaller fragments without spin. Its barriers differed from our DFT code's by a mean 0.004 eV (0.6% of their mean size), and by at most 0.03."], "outcome": "The top is a saddle that was converged on DFT's forces, with a negative curvature along its mode. DFT relaxations from its two sides gave the structures before and after it. Those could stop at 0.05 eV/Å, so either may be a shelf and no true minimum.", "top_above_the_reactants_eV": {"rev-vdW-DF2": 0.56, "r²SCAN+rVV10": 0.66, "optB88-vdW": 0.57, "RPBE": 0.54, "range": "0.12 eV, 21% of their mean size (0.10 eV without RPBE)"}, "top_above_the_free_molecule_eV": {"rev-vdW-DF2": -1.25, "r²SCAN+rVV10": -1.33, "optB88-vdW": -1.24, "RPBE": -0.52, "range": "0.81 eV, 75% of their mean size (0.09 eV without RPBE)", "signs": "agree"}, "reaction_energy_eV": {"rev-vdW-DF2": 0.43, "r²SCAN+rVV10": 0.48, "optB88-vdW": 0.45, "RPBE": 0.39, "range": "0.09 eV, 21% of their mean size (0.05 eV without RPBE)", "signs": "agree"}, "rates": {"about": "By transition-state theory, at kT/h over the highest in free energy of the top and the two sides, with no tunnelling, diffusion or count of equivalent paths. Where two fragments meet, a constant is per site, and is to be multiplied by both coverages. The adsorbate's atoms vibrate harmonically on a rigid slab, with imaginary modes and those under 50 cm⁻¹ raised to that, which understates the entropy of what is loosely bound.", "°C": [200, 300, 400], "forward": {"rev-vdW-DF2_zero_point_change_to_the_top_eV": -0.02, "rev-vdW-DF2_prefactor_over_the_top_at_300_°C_per_s": "6.6e+12", "log10_rate_constant_per_s": {"rev-vdW-DF2": [7.1, 8.1, 8.8], "r²SCAN+rVV10": [6.0, 7.2, 8.0], "optB88-vdW": [6.9, 8.0, 8.7], "RPBE": [7.2, 8.2, 8.9], "range": [1.2, 1.0, 0.9], "range_without_RPBE": [1.1, 0.9, 0.8]}}, "backward": {"rev-vdW-DF2_zero_point_change_to_the_top_eV": 0.0, "rev-vdW-DF2_prefactor_over_the_top_at_300_°C_per_s": "3.1e+12", "log10_rate_constant_per_s": {"rev-vdW-DF2": [11.2, 11.4, 11.6], "r²SCAN+rVV10": [10.6, 10.9, 11.1], "optB88-vdW": [11.3, 11.5, 11.7], "RPBE": [10.9, 11.2, 11.4], "range": [0.7, 0.6, 0.6], "range_without_RPBE": [0.7, 0.6, 0.6]}}, "from_the_gas": {"about": "Of an ideal gas that is trapped at every collision, and then either leaves or takes this step, on 15 sites a nm².", "collisions_per_site_and_s_at_10_Pa": [8200.0, 7500.0, 6900.0], "log10_chance_per_collision": {"rev-vdW-DF2": [0.0, 0.0, 0.0], "r²SCAN+rVV10": [0.0, 0.0, 0.0], "optB88-vdW": [0.0, 0.0, 0.0], "RPBE": [-0.1, -0.5, -0.9], "range": [0.1, 0.5, 0.9], "range_without_RPBE": [0.0, 0.0, 0.0]}}}, "in_rev-vdW-DF2": {"apart": {"Al(CH3)ClF*": "Al to 4 Al and 1 Ti; Cl to 1 Al; F to 1 Al", "Al(CH3)Cl*": "Al to 4 Al and 1 Ti; Cl to 1 Al", "F*": "F to 2 Al"}, "along_the_path": {"before": {"eV_against_the_top_on_the_structures_mesh": -0.55, "parting_Al1–F7_Å": 1.89, "bonded": "Al to 4 Al and 1 Ti; Cl to 1 Al; F to 1 Al"}, "top": {"eV_against_the_top_on_the_structures_mesh": 0.0, "parting_Al1–F7_Å": 2.75, "bonded": "Al to 4 Al and 1 Ti; Cl to 1 Al; F to 2 Al"}, "after": {"eV_against_the_top_on_the_structures_mesh": -0.05, "parting_Al1–F7_Å": 2.89, "bonded": "Al to 4 Al and 1 Ti; Cl to 1 Al; F to 2 Al"}}, "at_the_top": {"bonds_to_the_slab_Å": {"Al1–Ti(s)": [2.68], "Al1–Al(s)": [2.78, 2.92, 2.95, 3.14], "Cl6–Al(s)": [2.36], "F7–Al(s)": [1.8, 2.32]}, "own_bonds_Å": {"Al1–C2": 1.97, "C2–H3": 1.1, "C2–H4": 1.1, "C2–H5": 1.1, "Al1–Cl6": 2.42}, "bader_charge_e": -1.45, "bader_charges_e": {"Al1": 1.09, "C2": -0.7, "H3": -0.01, "H4": 0.01, "H5": 0.0, "Cl6": -0.88, "F7": -0.96}, "work_function_eV": {"clean": 4.3, "with_it": 4.57}, "d_band_centre_of_the_bonded_atoms_when_clean_eV": 1.23, "largest_move_of_a_slab_atom_Å": 0.13, "wavenumbers_cm-1": "96i 52 66 86 98 130 133 170 175 214 271 426 611 627 653 1169 1388 1392 2927 3005 3007", "structure_Å": "Al1 0.00 0.00 1.39; C2 -1.04 -0.38 3.02; H3 -1.88 -1.07 2.85; H4 -0.38 -0.82 3.78; H5 -1.45 0.55 3.44; Cl6 1.64 1.47 2.41; F7 0.65 -2.67 1.54; Ti(s) 0.29 -0.13 -1.26; Al(s) 1.71 2.04 0.12; Al(s) -1.06 -2.34 0.00; Al(s) -1.10 2.08 -0.08; Al(s) 1.70 -2.32 0.12"}}, "notes": ["No barrier was sought between the gas and its adsorbed state."], "run_times": ["a search for a fragment's poses with the learned potential PET-MAD (91 atoms): 459 s on 16 vCPUs (AMD EPYC).", "a search for a step's saddles with the learned potential PET-MAD (91 atoms): 458 s on 16 vCPUs (AMD EPYC).", "rev-vdW-DF2 search for a saddle and its ends in our DFT code, with the learned potential PET-MAD choosing the steps, 2 runs (91 atoms): 620 to 1,476 s each on 16 vCPUs (AMD EPYC, Intel Xeon).", "rev-vdW-DF2 relaxation of a slab in our DFT code (84 atoms): 22 s on 16 vCPUs (AMD EPYC).", "rev-vdW-DF2 single point on a slab in our DFT code, with a search for lower electronic states, 3 runs (84 to 91 atoms): 16 to 228 s each on 16 vCPUs (AMD EPYC).", "r²SCAN+rVV10 single point on a slab in our DFT code, with a search for lower electronic states, 2 runs (84 to 91 atoms): 87 to 120 s each on 16 vCPUs (AMD EPYC).", "optB88-vdW single point on a slab in our DFT code, with a search for lower electronic states, 2 runs (84 to 91 atoms): 23 to 41 s each on 16 vCPUs (AMD EPYC).", "RPBE single point on a slab in our DFT code, with a search for lower electronic states, 2 runs (84 to 91 atoms): 21 to 34 s each on 16 vCPUs (AMD EPYC).", "searches for saddles and their ends with a learned potential, and not DFT (91 atoms): 40 s on one shared H100.", "rev-vdW-DF2 force constants of an adsorbate by finite differences in our DFT code, 2 runs (91 atoms): 281 to 285 s each on 16 vCPUs (AMD EPYC, Intel Xeon)."]}